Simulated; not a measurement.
{"formula": "YTi2Si2", "space_group": "I4/mmm", "property": "relaxed structure and formation energy", "method": {"name": "r²SCAN", "program": "dft", "known_error": "On alloys and other crystals with few anions or none in our tests, it missed measured formation enthalpies by 0.05 eV per atom and volumes by 1.5% on average. Its competing phases and elements may have used any of our builds. Put on one zero, their energies agreed within 0.13 meV per atom in nine of ten, but about one magnetic run in fifty ended in another state."}, "notes": ["A learned potential took the relaxation's first steps, and DFT finished it. No distortion of lower symmetry was looked for, except any that an order of spins or orbitals brings, so the crystal may be unstable against one.", "The hull is built from a list of measured and predicted phases of these elements, in the same method. Most of those were relaxed by a learned potential and then loosely by DFT, which in a few left the potential's cell as it was.", "In our tests the cohesive energies of 22 transition metals missed by 0.4 eV per atom on average, and a compound carries its elements' errors in proportion.", "The states at the Fermi level are averaged over about 0.1 eV.", "The formation energy is relative to hcp Y (ferromagnetic in r²SCAN, unlike the real metal; the moments lower that metal by about 40 meV per Y atom), ω-Ti (lower in r²SCAN than its usual form) and diamond Si.", "Our list of phases has no other structure of this formula, so none was compared.", "r²SCAN can give a metal moments that are too large, or that the real one lacks, and can choose the wrong order."], "caution": "Some of these results are doubtful; see the notes after them.", "structure": {"cell": {"a": 4.017, "c": 11.485}, "sites": [["Y", "2a", 0, 0, 0], ["Ti", "4d", 0, 0.5, 0.25], ["Si", "4e", 0, 0, 0.3958]], "relaxed_in": "r²SCAN", "before_relaxation": {"source": "a calculated one from the Open Quantum Materials Database", "space_group": "I4/mmm", "cell": {"a": 3.999, "c": 11.493}, "sites": [["Y", "2a", 0, 0, 0], ["Ti", "4d", 0, 0.5, 0.25], ["Si", "4e", 0, 0, 0.3951]]}}, "values": {"formation_energy_eV_per_atom": -0.767, "energy_above_hull_meV_per_atom": 52, "cohesive_energy_eV_per_atom": 5.33, "band_gap_eV": 0.0, "states_at_fermi_level_per_eV_per_atom": 0.32, "unenhanced_sommerfeld_coefficient_mJ_per_K2_per_mol_of_atoms": 0.76, "density_g_per_cm3": 4.32, "volume_Å3_per_atom": 18.53, "magnetic_order": "antiferromagnetic", "kind_of_order_is_decided_in_this_method": true, "net_moment_μB_per_formula_unit": 0.0, "dimensions_of_bonding": 3, "is_polar": false, "nearest_neighbours_Å": {"Si–Si": 2.39, "Ti–Si": 2.61, "Y–Si": 3.08}, "neighbours": {"Y": "8 Si at 3.08 Å and 8 Ti at 3.50 Å", "Ti": "4 Si at 2.61 Å, 4 Ti at 2.84 Å and 4 Y at 3.50 Å", "Si": "1 Si at 2.39 Å, 4 Ti at 2.61 Å and 4 Y at 3.08 Å"}, "lowest_mixture_of_other_formulas": [{"formula": "Ti5Si3", "space_group": "P6_3/mcm", "share_of_atoms": 0.64, "formation_energy_eV_per_atom": -0.802, "structure_is_from": "the Materials Project"}, {"formula": "YSi", "space_group": "Cmcm", "share_of_atoms": 0.2, "formation_energy_eV_per_atom": -0.9, "structure_is_from": "the Materials Project"}, {"formula": "Y5Si3", "space_group": "P6_3/mcm", "share_of_atoms": 0.16, "formation_energy_eV_per_atom": -0.784, "structure_is_from": "the Materials Project"}], "energy_above_that_mixture_meV_per_atom": 52}, "notes_on_the_results": {"notes": ["In its magnetic order, a distortion strains the crystal by up to 0.3% and shifts atoms by up to 0.02 Å, which is averaged out in the structure that is given."]}, "run_times": {"relaxation_and_ground_state": ["The learned potential PET-MAD, first guess at the structure, which DFT may not use (5 atoms): 24 s on 4 vCPUs (Intel Xeon).", "r²SCAN single point, 9 runs: from 6 s (5 atoms, 100 k-points, spin-polarised) to 24 s (10 atoms, 256 k-points, spin-polarised, light settings) on 4 vCPUs (AMD EPYC), summing to 2.2 min.", "r²SCAN single point, 8 runs (spin-polarised): from 11 s (20 atoms, 128 k-points, light settings) to 23 s (20 atoms, 288 k-points) on 16 vCPUs (AMD EPYC), summing to 1.9 min.", "r²SCAN relaxation (5 atoms, 400 k-points, spin-polarised, 6 steps): 21 s on 4 vCPUs (AMD EPYC).", "r²SCAN relaxation, 3 runs (spin-polarised): from 11 s (10 atoms, 196 k-points, 5 steps) to 30 s (20 atoms, 144 k-points, 5 steps) on 16 vCPUs (AMD EPYC), summing to 54 s.", "r²SCAN single point, 2 runs (spin-polarised, light settings): 58 s (5 atoms, 512 k-points) and 77 s (10 atoms, 256 k-points) on 4 vCPUs (AMD EPYC).", "r²SCAN single point with band energies (20 atoms, 288 k-points, bands at 122 k-points, spin-polarised): 48 s on 16 vCPUs (AMD EPYC).", "Together these used 78 vCPU-minutes."]}}